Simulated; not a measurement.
{"formula": "Y2CuGe6", "space_group": "Amm2", "property": "relaxed structure and formation energy", "method": {"name": "r²SCAN", "program": "dft", "known_error": "On alloys and other crystals with few anions or none in our tests, it missed measured formation enthalpies by 0.05 eV per atom and volumes by 1.5% on average."}, "notes": ["A learned potential took the relaxation's first steps, and DFT finished it. No distortion of lower symmetry was looked for, except any that an order of spins or orbitals brings, so the crystal may be unstable against one.", "The hull is built from a list of measured and predicted phases of these elements, in the same method. Most of those were relaxed by a learned potential and then loosely by DFT, which in a few left the potential's cell as it was.", "In our tests the cohesive energies of 22 transition metals missed by 0.4 eV per atom on average, and a compound carries its elements' errors in proportion.", "The states at the Fermi level are averaged over about 0.1 eV.", "A label such as Y1 counts that element's sites, in the structure's order.", "The formation energy is relative to hcp Y (ferromagnetic in r²SCAN, unlike the real metal; the moments lower it by about 40 meV per atom), fcc Cu and diamond Ge.", "A real form can lie above another if it is made at high pressure or temperature. DFT can also misrank two forms, as r²SCAN puts rutile above anatase, and hcp Co above bcc."], "values": {"formation_energy_eV_per_atom": -0.437, "energy_above_hull_meV_per_atom": 67, "cohesive_energy_eV_per_atom": 4.37, "band_gap_eV": 0.0, "states_at_fermi_level_per_eV_per_atom": 0.22, "unenhanced_sommerfeld_coefficient_mJ_per_K2_per_mol_of_atoms": 0.51, "density_g_per_cm3": 6.42, "volume_Å3_per_atom": 19.45, "magnetic_order": "none", "dimensions_of_bonding": 3, "is_polar": true, "nearest_neighbours_Å": {"Cu–Ge": 2.31, "Ge–Ge": 2.46, "Y–Ge": 2.99}, "neighbours": {"Y1": "10 Ge at 3.07 to 3.33 Å and 4 Cu at 3.11 Å", "Y2": "10 Ge (2 at 2.99, 6 at 3.00 and 2 at 3.17 Å)", "Cu": "5 Ge (1 at 2.31, 2 at 2.38 and 2 at 2.40 Å) and 4 Y at 3.11 Å", "Ge1 and Ge3": "2 Cu at 2.38 to 2.40 Å, 5 Ge (1 at 2.46 to 2.47 and 4 at 2.87 Å) and 2 Y at 3.18 to 3.22 Å", "Ge2 and Ge4": "5 Ge (1 at 2.46 to 2.47 and 4 at 2.87 Å) and 2 Y at 2.99 to 3.00 Å", "Ge5": "1 Cu at 2.31 Å, 2 Ge at 2.51 Å and 6 Y (4 at 3.07 and 2 at 3.17 Å)", "Ge6": "2 Ge at 2.51 Å (106° apart) and 6 Y (4 at 3.00 and 2 at 3.33 Å)"}, "lowest_mixture_of_other_formulas": [{"formula": "Y3Cu2Ge4", "space_group": "C2/m", "share_of_atoms": 0.5, "formation_energy_eV_per_atom": -0.77, "structure_is_from": "Alexandria"}, {"formula": "Ge", "share_of_atoms": 0.352}, {"formula": "Y3Ge5", "space_group": "Fdd2", "share_of_atoms": 0.148, "formation_energy_eV_per_atom": -0.774, "structure_is_from": "the Materials Project"}], "energy_above_that_mixture_meV_per_atom": 63}, "structure": {"cell": {"a": 4.095, "b": 4.009, "c": 21.33}, "sites": [["Y", "2a", 0, 0, 0], ["Y", "2a", 0, 0, 0.3347], ["Cu", "2b", 0.5, 0, 0.5564], ["Ge", "2a", 0, 0, 0.6155], ["Ge", "2a", 0, 0, 0.7307], ["Ge", "2b", 0.5, 0, 0.1163], ["Ge", "2b", 0.5, 0, 0.2319], ["Ge", "2b", 0.5, 0, 0.4479], ["Ge", "2b", 0.5, 0, 0.8768]], "relaxed_in": "r²SCAN", "before_relaxation": {"source": "a calculated one from the Materials Project", "space_group": "Amm2", "cell": {"a": 4.09, "b": 4.073, "c": 21.363}, "sites": [["Y", "2a", 0, 0, 0], ["Y", "2a", 0, 0, 0.334], ["Cu", "2b", 0.5, 0, 0.5544], ["Ge", "2a", 0, 0, 0.6147], ["Ge", "2a", 0, 0, 0.7306], ["Ge", "2b", 0.5, 0, 0.1151], ["Ge", "2b", 0.5, 0, 0.2313], ["Ge", "2b", 0.5, 0, 0.4457], ["Ge", "2b", 0.5, 0, 0.8753]]}}, "notes_on_the_results": {"notes": ["The crystal lies 67 meV per atom above another structure of this formula, one built by analogy with a form of Dy₂PdGe₆, in space group Cmce. That structure has a formation energy of −0.504 eV per atom and 19.3 Å³ per atom, and is listed with 36 atoms in its primitive cell. On its own mesh of k-points, that structure's gap is zero in r²SCAN.", "The relaxed crystal is itself among the listed phases, one from the Materials Project, and the Materials Project or the COD lists a sample in its space group.", "No lower state came from starting with parallel spins."]}, "run_times": {"relaxation_and_ground_state": ["r²SCAN single point, 5 runs (9 atoms): from 12 s (243 k-points, light settings) to 77 s (243 k-points, spin-polarised, light settings) on 4 vCPUs (AMD EPYC), summing to 3.4 min.", "r²SCAN relaxation, 2 runs (9 atoms): 35 s (243 k-points, 6 steps) and 44 s (560 k-points, 4 steps) on 16 vCPUs (AMD EPYC).", "r²SCAN single point with band energies (9 atoms, 240 k-points, bands at 254 k-points): 27 s on 16 vCPUs (AMD EPYC).", "Together these used 42 vCPU-minutes."]}}